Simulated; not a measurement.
{"material": "WTe₂ on WTeS", "family": "stacked monolayers of transition-metal dichalcogenides", "design": {"first": "WTeS", "second": "WTe2"}, "what": "The band offsets of one monolayer on another. The barrier for an electron is the second sheet's conduction edge less the first's, and for a hole the first's valence edge less the second's. Where a sheet's two faces are of different elements, the one named last faces the other sheet. A polar sheet's free structure may be given either way up. No sheet's stability was tested. Structures are Cartesian, in Å.", "method": "Each free sheet is relaxed in r²SCAN+rVV10 within its structure type, after a rough relaxation in PBEsol. Its band edges against the vacuum are HSE06's, with r²SCAN's shift by spin–orbit coupling. A slightly strained common cell, relaxed in r²SCAN+rVV10, adds the dipole that joining makes. It stands for a twisted or incommensurate stack, on which the spacing and binding depend. The sheets' mixing of states and screening of each other are left out, as are excitons, and an alloy is one ordered cell. All is in VASP, without spin polarisation.", "check_against_measurements": {"summary": "Five measured barriers for electrons, all between dichalcogenides of Mo, W or Pt, were missed by 0.07 eV on average, and the difference between two that share a sheet by 0.13 eV, against 0.29 for predicting no change. Three are differences of excitons' energies that neglect their binding, so are probably too small (Baranowski 2017, Catanzaro 2023, Zhao 2024), one is converted from a valence offset (Li 2021, with Goryca 2019's gaps), and the only one from tunnelling spectra was missed by 0.26 eV (Zhang 2025). No polar sheet, no sheet of Zr, Hf or Pd, and no gap or binding energy was checked.", "properties": {"barrier for electrons": {"bar": "missed, with only five measured junctions and four independent changes, where it asks for six of each (their error in a change was 0.13 eV, against 0.29 for predicting none)", "least_change_taken_as_resolved": "0.3 eV"}}, "failed": {"barrier for holes": "an error in a change of 1.12 eV, against a bar of 0.35 and 1.07 for predicting no change, mostly through three doubtful measurements among nine"}}, "warnings": ["This is the prismatic form of WTe₂. The monolayer that is grown has the distorted 1T′ structure instead, with a far smaller gap (Tang et al., arXiv:1703.03151)."], "first": {"name": "WTeS", "formula": "WTeS", "structure_type": "trigonal prisms, like MoS₂", "edges_against_the_facing_vacuum_eV": {"r2SCAN": {"valence": -5.868, "conduction": -4.512}, "HSE06": {"valence": -6.12, "conduction": -4.383}, "HSE06_with_spin_orbit_shift": {"valence": -6.078, "conduction": -4.428}}, "edges_in_this_cell's_zone": ["0.06 Å⁻¹ from Γ", "K"], "gap_eV": 1.649, "least_direct_gap_eV": 1.746, "vacuum_rise_from_far_to_facing_side_eV": 1.481, "before_relaxing": {"symbols": ["S", "W", "Te"], "cell": [[3.1702, 0.0, 0.0], [-1.5851, 2.745474, 0.0], [0.0, 0.0, 17.635568]], "positions": [[0.0, 1.830316, 7.0], [0.0, 0.0, 8.583144], [0.0, 1.830316, 10.635568]]}, "relaxed": {"symbols": ["S", "W", "Te"], "cell": [[3.349885, 0.0, 0.0], [-1.674943, 2.901086, 0.0], [0.0, 0.0, 17.371237]], "positions": [[-0.0, 1.934057, 7.0], [-0.0, 0.0, 8.476005], [-0.0, 1.934057, 10.371237]]}}, "second": {"name": "WTe2", "formula": "WTe2", "structure_type": "trigonal prisms, like MoS₂", "edges_against_the_facing_vacuum_eV": {"r2SCAN": {"valence": -4.834, "conduction": -3.668}, "HSE06": {"valence": -4.999, "conduction": -3.532}, "HSE06_with_spin_orbit_shift": {"valence": -4.718, "conduction": -3.578}}, "edges_in_this_cell's_zone": ["K", "K"], "gap_eV": 1.139, "least_direct_gap_eV": 1.139, "vacuum_rise_from_far_to_facing_side_eV": -0.0, "before_relaxing": {"symbols": ["Te", "W", "Te"], "cell": [[3.6025, 0.0, 0.0], [-1.80125, 3.119857, 0.0], [0.0, 0.0, 17.598054]], "positions": [[-0.0, 2.079904, 7.0], [0.0, 0.0, 8.799027], [-0.0, 2.079904, 10.598054]]}, "relaxed": {"symbols": ["Te", "W", "Te"], "cell": [[3.541878, 0.0, 0.0], [-1.770939, 3.067357, 0.0], [0.0, 0.0, 17.598324]], "positions": [[-0.0, 2.044904, 7.0], [-0.0, 0.0, 8.799162], [-0.0, 2.044904, 10.598324]]}}, "alignment": "type II, with electrons in WTeS and holes in WTe₂, 0.43 eV apart", "barriers_from_first_into_second_eV": {"electron": 0.712, "hole": -1.222}, "stack": {"principal_strains": [[0.0079, 0.0079], [-0.0078, -0.0078]], "spacing_A": 3.609, "rigid_binding_meV_per_A2": 17.89, "rise_of_second_sheet_by_the_dipole_eV": -0.138, "before_relaxing": {"symbols": ["S", "W", "Te", "S", "W", "Te", "S", "W", "Te", "S", "W", "Te", "S", "W", "Te", "S", "W", "Te", "S", "W", "Te", "S", "W", "Te", "S", "W", "Te", "S", "W", "Te", "S", "W", "Te", "S", "W", "Te", "S", "W", "Te", "Te", "W", "Te", "Te", "W", "Te", "Te", "W", "Te", "Te", "W", "Te", "Te", "W", "Te", "Te", "W", "Te", "Te", "W", "Te", "Te", "W", "Te", "Te", "W", "Te", "Te", "W", "Te", "Te", "W", "Te", "Te", "W", "Te"], "cell": [[12.174181, 0.0, 0.0], [-6.087092, 10.543149, 0.0], [0.0, 0.0, 24.461561]], "positions": [[-1.404715, 8.380452, 10.371237], [-2.809428, 9.732138, 8.895232], [-1.404715, 8.380452, 7.0], [1.872949, 7.569441, 10.371237], [0.468236, 8.921126, 8.895232], [1.872949, 7.569441, 7.0], [5.150613, 6.758429, 10.371237], [3.7459, 8.110115, 8.895232], [5.150613, 6.758429, 7.0], [8.428277, 5.947418, 10.371237], [7.023564, 7.299103, 8.895232], [8.428277, 5.947418, 7.0], [-0.468239, 5.136406, 10.371237], [-1.872952, 6.488092, 8.895232], [-0.468239, 5.136406, 7.0], [2.809425, 4.325395, 10.371237], [1.404712, 5.67708, 8.895232], [2.809425, 4.325395, 7.0], [6.087089, 3.514383, 10.371237], [4.682376, 4.866069, 8.895232], [6.087089, 3.514383, 7.0], [9.364753, 2.703372, 10.371237], [7.96004, 4.055057, 8.895232], [9.364753, 2.703372, 7.0], [0.468237, 1.89236, 10.371237], [-0.936476, 3.244046, 8.895232], [0.468237, 1.89236, 7.0], [3.745901, 1.081349, 10.371237], [2.341188, 2.433034, 8.895232], [3.745901, 1.081349, 7.0], [7.023565, 0.270337, 10.371237], [5.618852, 1.622023, 8.895232], [7.023565, 0.270337, 7.0], [4.214137, 10.002475, 10.371237], [8.896516, 0.811011, 8.895232], [4.214137, 10.002475, 7.0], [-4.682379, 9.191464, 10.371237], [0.0, 0.0, 8.895232], [-4.682379, 9.191464, 7.0], [4.368059, 7.198767, 17.461561], [3.353544, 8.955958, 15.662399], [4.368059, 7.198767, 13.863237], [7.411604, 5.441575, 17.461561], [6.397089, 7.198766, 15.662399], [7.411604, 5.441575, 13.863237], [-1.719032, 7.198767, 17.461561], [-2.733547, 8.955958, 15.662399], [-1.719032, 7.198767, 13.863237], [1.324514, 5.441575, 17.461561], [0.309999, 7.198766, 15.662399], [1.324514, 5.441575, 13.863237], [4.368059, 3.684384, 17.461561], [3.353544, 5.441575, 15.662399], [4.368059, 3.684384, 13.863237], [7.411605, 1.927192, 17.461561], [6.39709, 3.684383, 15.662399], [7.411605, 1.927192, 13.863237], [10.45515, 0.170001, 17.461561], [9.440635, 1.927192, 15.662399], [10.45515, 0.170001, 13.863237], [-1.719031, 3.684384, 17.461561], [-2.733546, 5.441575, 15.662399], [-1.719031, 3.684384, 13.863237], [1.324514, 1.927192, 17.461561], [0.309999, 3.684383, 15.662399], [1.324514, 1.927192, 13.863237], [4.36806, 0.170001, 17.461561], [3.353545, 1.927192, 15.662399], [4.36806, 0.170001, 13.863237], [1.324513, 8.955958, 17.461561], [6.39709, 0.17, 15.662399], [1.324513, 8.955958, 13.863237], [-4.762577, 8.955958, 17.461561], [0.31, 0.17, 15.662399], [-4.762577, 8.955958, 13.863237]]}, "relaxed": {"symbols": ["S", "W", "Te", "S", "W", "Te", "S", "W", "Te", "S", "W", "Te", "S", "W", "Te", "S", "W", "Te", "S", "W", "Te", "S", "W", "Te", "S", "W", "Te", "S", "W", "Te", "S", "W", "Te", "S", "W", "Te", "S", "W", "Te", "Te", "W", "Te", "Te", "W", "Te", "Te", "W", "Te", "Te", "W", "Te", "Te", "W", "Te", "Te", "W", "Te", "Te", "W", "Te", "Te", "W", "Te", "Te", "W", "Te", "Te", "W", "Te", "Te", "W", "Te", "Te", "W", "Te"], "cell": [[12.174181, 0.0, 0.0], [-6.087092, 10.543149, 0.0], [0.0, 0.0, 24.582513]], "positions": [[-1.401983, 8.382401, 10.352781], [-2.80778, 9.733177, 8.884324], [-1.404783, 8.38059, 7.000722], [1.872132, 7.565985, 10.354952], [0.469193, 8.92156, 8.885125], [1.873138, 7.569525, 7.000895], [5.153558, 6.756096, 10.348352], [3.745429, 8.107996, 8.884442], [5.150683, 6.758667, 7.000611], [8.433894, 5.949663, 10.351955], [7.024775, 7.298071, 8.884124], [8.427798, 5.947389, 7.0007], [-0.468336, 5.138786, 10.355905], [-1.872259, 6.489028, 8.884602], [-0.468362, 5.136445, 7.000982], [2.807088, 4.326566, 10.355684], [1.404672, 5.676456, 8.884678], [2.809796, 4.325131, 7.000983], [6.088565, 3.514861, 10.356947], [4.682295, 4.864971, 8.885779], [6.087047, 3.514379, 7.001653], [9.364348, 2.702484, 10.354874], [7.960418, 4.05528, 8.886495], [9.364833, 2.703375, 7.001268], [0.463297, 1.893931, 10.348302], [-0.938059, 3.245419, 8.885152], [0.468183, 1.892093, 7.000613], [3.743396, 1.084545, 10.351121], [2.340721, 2.434124, 8.885113], [3.745786, 1.081073, 7.000946], [7.022471, 0.267777, 10.356374], [5.619168, 1.622032, 8.886736], [7.023641, 0.270738, 7.001178], [4.212193, 9.997076, 10.346834], [8.895112, 0.810876, 8.885804], [4.214458, 10.002517, 7.000511], [-4.680646, 9.193166, 10.342338], [-0.000895, 0.000135, 8.8839], [-4.682442, 9.191555, 7.0], [4.368082, 7.199113, 17.582212], [3.352751, 8.95705, 15.772658], [4.364059, 7.200872, 13.96317], [7.411604, 5.441707, 17.582139], [6.395651, 7.197463, 15.77336], [7.407549, 5.439119, 13.960971], [-1.71888, 7.199015, 17.581982], [-2.732269, 8.955047, 15.773019], [-1.720428, 7.194866, 13.960065], [1.324469, 5.441627, 17.581818], [0.310048, 7.198489, 15.770947], [1.324919, 5.442119, 13.957504], [4.368054, 3.684185, 17.581873], [3.352605, 5.441041, 15.772421], [4.368893, 3.683631, 13.958372], [7.411762, 1.927465, 17.58192], [6.396689, 3.683888, 15.772377], [7.411529, 1.928237, 13.957606], [10.455246, 0.170024, 17.582394], [9.440153, 1.928647, 15.772459], [10.455636, 0.174816, 13.965002], [-1.718764, 3.684212, 17.581875], [-2.734317, 5.440908, 15.772651], [-1.718135, 3.68514, 13.958905], [1.324609, 1.927505, 17.582236], [0.310588, 3.685252, 15.771588], [1.32962, 1.927026, 13.96355], [4.368014, 0.169896, 17.58216], [3.35496, 1.926749, 15.772494], [4.370749, 0.167128, 13.961321], [1.324651, 8.955575, 17.58186], [6.397598, 0.170181, 15.772929], [1.323513, 8.958378, 13.958787], [-4.7625, 8.955661, 17.582513], [0.310148, 0.170782, 15.774503], [-4.763326, 8.953956, 13.968851]]}}, "run_times": ["r²SCAN+rVV10 relaxation of a free sheet in VASP, on 10×10 k-points (3 atoms): 247 s on 16 vCPUs (Intel Xeon).", "r²SCAN and HSE06 bands of a free sheet in VASP, on 18×18 k-points, 2 runs (3 atoms): 364 to 421 s each on 16 vCPUs (AMD EPYC).", "r²SCAN bands of a free sheet with spin–orbit coupling in VASP, on 36×36 k-points, 2 runs (3 atoms): 406 to 452 s each on 16 vCPUs (AMD EPYC, Intel Xeon).", "r²SCAN+rVV10 relaxation of a free sheet in VASP, on 9×9 k-points (3 atoms): 290 s on 16 vCPUs (Intel Xeon).", "r²SCAN+rVV10 search for the stack's spacing in VASP, on 2×2 k-points (75 atoms): 1,554 s on 60 vCPUs (AMD EPYC).", "r²SCAN+rVV10 relaxation of the stack in VASP, on 2×2 k-points (75 atoms): 1,279 s on 60 vCPUs (AMD EPYC).", "r²SCAN+rVV10 energy and dipole of the stack in VASP, on 2×2 k-points (75 atoms): 857 s on 60 vCPUs (AMD EPYC).", "r²SCAN+rVV10 energy and dipole of the stack's lower sheet in VASP, on 2×2 k-points (39 atoms): 648 s on 60 vCPUs (AMD EPYC).", "r²SCAN+rVV10 energy and dipole of the stack's upper sheet in VASP, on 2×2 k-points (36 atoms): 362 s on 60 vCPUs (AMD EPYC)."]}